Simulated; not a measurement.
{"subject": "Diffusion of the Ta interstitial along the Σ13 (31-40) twin boundary of TaN (WC type)", "series": ["Interstitials diffusing along the Σ13 (31-40) twin boundary of TaN (WC type), in which the moving element changes", "Diffusion of the Ta interstitial along grain boundaries of TaN (WC type), in which the boundary changes"], "method": "Plane-wave PAW r²SCAN, at a cutoff of 510 eV, with no spin–orbit coupling, zero-point energy, tunnelling or entropy. The periodic cell has 216 sites and one defect, 8.7 Å from its images. Its size is fixed, as are the atoms at its second boundary, 13.0 Å away. The perfect crystal's cell has 128 sites, and meshes that are about as dense. The perfect crystal's lowest form was also relaxed in r²SCAN in a cell of 432 sites. That changes its lowest energy by -1.09 eV in r²SCAN, and the segregation energies count from there. PBEsol and RPBE take r²SCAN's change. The perfect crystal's barriers are still the smaller cell's. A learned potential proposed the defect's forms and the hops between them, some of several atoms at once, within about 4.5 Å of the boundary. An optimiser of ours then relaxed on r²SCAN's forces the forms that might be lowest, and the forms and saddles of the lowest routes, aiming at 0.03 eV/Å, on 4 k-points and with a Gaussian smearing of 0.25 eV. Those runs had no spin. Hops in which atoms pass from site to site in a ring round the cell were left out. Each relaxed hop was traced from end to end, in steps that move no atom by more than about 1 Å, so a short one may have no points but its ends and its top. No frequencies were calculated. Each energy is a single point on 22 k-points, with a search for lower electronic states, extrapolated from a smearing of 0.15 eV. There the program solves a few k-points and interpolates to the rest, and the search's trials take a coarser mesh. The other methods are such single points on r²SCAN's deciding structures, on 22 k-points, scaled to their own volume of TaN: PBEsol (480 eV, lengths × 0.9954) and RPBE (480 eV, lengths × 1.0098). Lengths, charges and moments are r²SCAN's. A route is a chain of hops that carries the defect on without end, at least partly along the named direction, and its migration barrier is its highest point over that defect's lowest form. Of the host's atoms only Ta was sent from site to site, so forms and routes with antisites weren't sought, though any that turned up count. They could raise or lower the barrier. The clean boundary has the crystal's composition, and a strongly bound defect may mean that a real one doesn't. Each migration barrier counts from the lowest state in its own cell, so where the boundary binds the mover it can have a higher one than the crystal and still carry more.", "known_errors": "In random cases without a gap, a second search, twice as hard and on another potential, changed the easiest direction's value by 0.03 eV on average (2% of the mean value), and by over 0.1 eV in 4 of 32, and the other direction's by 0.02 eV on average (1% of the mean value), and by over 0.1 eV in 3 of 32. In tests, mostly of metals' grain boundaries, a new search in a cell of about twice the area changed the easiest direction's value by 0.15 eV on average (8% of the mean value), and by over 0.1 eV in 7 of 12, and the other direction's by 0.13 eV on average (6% of the mean value), and by over 0.1 eV in 3 of 11. One ordered boundary or interface at 0 K isn't a real one, which is more disordered and has many routes. ", "lab_check": "Too few measurements could be compared to pass or fail our migration barriers in conducting compounds. The mean error of r²SCAN was 1.56 eV for 3 loosely measured activation energies of guests in films of TiN (205% of their size, with all of ours too high). Such measurements disagree widely, and a film may have open gaps between its grains.", "clean_boundary": {"method": "r²SCAN", "crystal": "WC type", "sigma": 13, "disorientation_deg": 27.8, "energy_J_m2": 2.089, "excess_volume_A": 0.3, "work_of_separation_J_m2": 4.46, "roomiest_hole_radius_A": 2.16, "roomiest_hole_radius_in_the_bulk_A": 1.84, "repeat_in_coincidence_cells": 1, "found_by": "A search of 6,827 trials on interatomic potentials, ranked by the learned PET-MAD, varied the grains' slide, the boundary's number of atoms and its repeat, at the crystal's composition. r²SCAN relaxed the lowest candidates, and this is the lowest of those that ended soundly, or the simplest that ties with it."}, "doubts": ["Some of these results are doubtful; see the notes after them."], "in_the_perfect_crystal": [{"defect": "the Ta interstitial", "searched": {"PET-MAD": {"starts": 58, "forms": 9, "paths": 821}, "r²SCAN": {"forms": 8, "paths": 4, "further_tops_looked_at": 8}}, "forms": [{"form": "A", "Ta_atom_farthest_off_a_site": {"neighbours_A": {"N": [2.0, 2.0, 2.03], "Ta": [2.44, 2.56]}, "next_atom_beyond_those_A": 3.23, "Voronoi_volume_A3": 12.4, "from_the_nearest_Ta_site_A": 1.28, "Bader_charge_e": 1.31}, "host_atoms_well_off_their_sites": 2, "over_the_lowest_form_eV": {"r²SCAN": 0.0}}, {"form": "B", "Ta_atom_farthest_off_a_site": {"neighbours_A": {"N": [2.0, 2.02, 2.02], "Ta": [2.41, 2.41]}, "next_atom_beyond_those_A": 3.28, "Voronoi_volume_A3": 12.0, "from_the_nearest_Ta_site_A": 1.44, "Bader_charge_e": 1.35}, "host_atoms_well_off_their_sites": 3, "over_the_lowest_form_eV": {"r²SCAN": 0.21}}, {"form": "C", "Ta_atom_farthest_off_a_site": {"neighbours_A": {"N": [1.99, 1.99, 2.06], "Ta": [2.37, 2.37]}, "next_atom_beyond_those_A": 3.27, "Voronoi_volume_A3": 11.8, "from_the_nearest_Ta_site_A": 1.44, "Bader_charge_e": 1.33}, "host_atoms_well_off_their_sites": 3, "over_the_lowest_form_eV": {"r²SCAN": 0.39}}, {"form": "D", "Ta_atom_farthest_off_a_site": {"neighbours_A": {"N": [1.9, 2.08, 2.11], "Ta": [2.29, 2.3]}, "next_atom_beyond_those_A": 2.98, "Voronoi_volume_A3": 11.5, "from_the_nearest_Ta_site_A": 1.16, "Bader_charge_e": 1.11}, "host_atoms_well_off_their_sites": 2, "over_the_lowest_form_eV": {"r²SCAN": 0.95}}, {"form": "E", "Ta_atom_farthest_off_a_site": {"neighbours_A": {"N": [2.06, 2.28, 2.31], "Ta": [2.35, 2.37, 2.39, 2.42]}, "next_atom_beyond_those_A": 2.91, "Voronoi_volume_A3": 11.6, "from_the_nearest_Ta_site_A": 1.9, "Bader_charge_e": 0.15}, "host_atoms_well_off_their_sites": 2, "over_the_lowest_form_eV": {"r²SCAN": 1.35}}, {"form": "F", "Ta_atom_farthest_off_a_site": {"neighbours_A": {"N": [1.81, 2.15, 2.17], "Ta": [2.36, 2.36, 2.38, 2.38]}, "next_atom_beyond_those_A": 2.72, "Voronoi_volume_A3": 10.1, "from_the_nearest_Ta_site_A": 2.05, "Bader_charge_e": 0.37}, "host_atoms_well_off_their_sites": 1, "over_the_lowest_form_eV": {"r²SCAN": 1.7}}, {"form": "G", "Ta_atom_farthest_off_a_site": {"neighbours_A": {"N": [1.78, 2.14, 2.14], "Ta": [2.36, 2.36, 2.39, 2.39]}, "next_atom_beyond_those_A": 2.68, "Voronoi_volume_A3": 9.8, "from_the_nearest_Ta_site_A": 2.01, "Bader_charge_e": 0.4}, "host_atoms_well_off_their_sites": 1, "over_the_lowest_form_eV": {"r²SCAN": 1.92}}, {"form": "H", "Ta_atom_farthest_off_a_site": {"neighbours_A": {"N": [1.85, 2.07], "Ta": [2.23, 2.23]}, "next_atom_beyond_those_A": 2.54, "Voronoi_volume_A3": 11.0, "from_the_nearest_Ta_site_A": 1.5, "Bader_charge_e": 0.89}, "host_atoms_well_off_their_sites": 1, "over_the_lowest_form_eV": {"r²SCAN": 3.4}}], "main_hops": [{"hop": 1, "between_forms": ["A", "A"], "atoms_that_move_A": [["Ta", 1.04], ["Ta", 1.03]], "Ta_at_the_top": {"neighbours_A": {"N": [2.04, 2.1]}, "next_atom_beyond_those_A": 2.33, "Voronoi_volume_A3": 11.8, "Bader_charge_e": 0.96}, "top_over_its_two_ends_eV": {"r²SCAN": [0.29, 0.29]}, "top_over_the_lowest_form_eV": {"r²SCAN": 0.29}}], "lowest_route_in_any_direction": {"hops_in_a_repeat": 2, "repeat_A": 5.77, "highest_hop": 1, "migration_barrier_eV": {"r²SCAN": 0.29, "PBEsol": 0.21, "RPBE": 0.29}}}], "at_the_boundary": [{"defect": "the Ta interstitial", "searched": {"PET-MAD": {"starts": 231, "forms": 65, "paths": 904}, "r²SCAN": {"forms": 16, "paths": 10, "further_tops_looked_at": 43}}, "forms": [{"form": "A", "Ta_atom_farthest_off_a_site": {"height_A": 0.4, "neighbours_A": {"N": [2.14, 2.15, 2.36]}, "next_atom_beyond_those_A": 2.63, "Voronoi_volume_A3": 14.3, "from_the_nearest_Ta_site_A": 1.93, "Bader_charge_e": 0.55, "moment_muB": 0.21}, "host_atoms_well_off_their_sites": 5, "over_the_lowest_form_eV": {"r²SCAN": 0.0}}, {"form": "B", "Ta_atom_farthest_off_a_site": {"height_A": 0.25, "neighbours_A": {"N": [1.96, 1.96]}, "next_atom_beyond_those_A": 2.35, "Voronoi_volume_A3": 12.4, "from_the_nearest_Ta_site_A": 2.21, "Bader_charge_e": 0.54}, "host_atoms_well_off_their_sites": 1, "over_the_lowest_form_eV": {"r²SCAN": 0.1}}, {"form": "C", "Ta_atom_farthest_off_a_site": {"height_A": 0.02, "neighbours_A": {"N": [2.11, 2.34, 2.54], "Ta": [2.47, 2.52, 2.54, 2.67]}, "next_atom_beyond_those_A": 2.89, "Voronoi_volume_A3": 13.5, "from_the_nearest_Ta_site_A": 2.14, "Bader_charge_e": 0.15}, "host_atoms_well_off_their_sites": 2, "over_the_lowest_form_eV": {"r²SCAN": 0.38}}, {"form": "D", "Ta_atom_farthest_off_a_site": {"height_A": 0.01, "neighbours_A": {"N": [2.14, 2.18]}, "next_atom_beyond_those_A": 2.5, "Voronoi_volume_A3": 14.5, "from_the_nearest_Ta_site_A": 2.04, "Bader_charge_e": 0.34, "moment_muB": 0.17}, "host_atoms_well_off_their_sites": 2, "over_the_lowest_form_eV": {"r²SCAN": 0.54}}, {"form": "E", "Ta_atom_farthest_off_a_site": {"height_A": 0.28, "neighbours_A": {"N": [2.09, 2.14]}, "next_atom_beyond_those_A": 2.45, "Voronoi_volume_A3": 14.1, "from_the_nearest_Ta_site_A": 1.88, "Bader_charge_e": 0.48}, "host_atoms_well_off_their_sites": 3, "over_the_lowest_form_eV": {"r²SCAN": 0.56}}, {"form": "F", "Ta_atom_farthest_off_a_site": {"height_A": 0.33, "neighbours_A": {"N": [2.17, 2.4, 2.53], "Ta": [2.56, 2.72, 2.78]}, "next_atom_beyond_those_A": 2.88, "Voronoi_volume_A3": 15.4, "from_the_nearest_Ta_site_A": 2.02, "Bader_charge_e": 0.22}, "host_atoms_well_off_their_sites": 5, "over_the_lowest_form_eV": {"r²SCAN": 0.81}}, {"form": "G", "Ta_atom_farthest_off_a_site": {"height_A": 0.16, "neighbours_A": {"N": [2.27, 2.27]}, "next_atom_beyond_those_A": 2.6, "Voronoi_volume_A3": 15.5, "from_the_nearest_Ta_site_A": 2.21, "Bader_charge_e": 0.21}, "host_atoms_well_off_their_sites": 3, "over_the_lowest_form_eV": {"r²SCAN": 1.0}}, {"form": "H", "Ta_atom_farthest_off_a_site": {"height_A": 0.42, "neighbours_A": {"N": [2.09, 2.15, 2.28]}, "next_atom_beyond_those_A": 2.53, "Voronoi_volume_A3": 12.9, "from_the_nearest_Ta_site_A": 1.95, "Bader_charge_e": 0.69, "moment_muB": 0.02}, "host_atoms_well_off_their_sites": 3, "over_the_lowest_form_eV": {"r²SCAN": 1.28}}, {"form": "I", "Ta_atom_farthest_off_a_site": {"height_A": 1.33, "neighbours_A": {"N": [1.94, 1.98, 1.98]}, "next_atom_beyond_those_A": 2.43, "Voronoi_volume_A3": 10.7, "from_the_nearest_Ta_site_A": 1.8, "Bader_charge_e": 1.22}, "host_atoms_well_off_their_sites": 1, "over_the_lowest_form_eV": {"r²SCAN": 1.41}}, {"form": "J", "Ta_atom_farthest_off_a_site": {"height_A": 2.17, "neighbours_A": {"N": [1.97, 2.21, 2.21, 2.59, 2.59], "Ta": [2.4, 2.46]}, "next_atom_beyond_those_A": 3.08, "Voronoi_volume_A3": 11.9, "from_the_nearest_Ta_site_A": 1.24, "Bader_charge_e": 1.25}, "host_atoms_well_off_their_sites": 2, "over_the_lowest_form_eV": {"r²SCAN": 3.0}}, {"form": "K", "Ta_atom_farthest_off_a_site": {"height_A": 1.15, "neighbours_A": {"N": [1.9, 1.9, 1.93]}, "next_atom_beyond_those_A": 2.45, "Voronoi_volume_A3": 10.8, "from_the_nearest_Ta_site_A": 1.47, "Bader_charge_e": 1.7}, "host_atoms_well_off_their_sites": 2, "over_the_lowest_form_eV": {"r²SCAN": 5.09}}], "main_hops": [{"hop": 1, "between_forms": ["C", "D"], "atoms_that_move_A": [["N", 1.66]], "N_at_the_top": {"height_A": 0.61, "neighbours_A": {"Ta": [1.99, 2.01, 2.17, 2.26]}, "next_atom_beyond_those_A": 2.54, "Voronoi_volume_A3": 12.0, "Bader_charge_e": -1.62}, "top_over_its_two_ends_eV": {"r²SCAN": [0.46, 0.3]}, "top_over_the_lowest_form_eV": {"r²SCAN": 0.84}}, {"hop": 2, "between_forms": ["D", "D"], "atoms_that_move_A": [["Ta", 1.73]], "Ta_at_the_top": {"height_A": 0.01, "neighbours_A": {"N": [2.14], "Ta": [2.34, 2.36]}, "next_atom_beyond_those_A": 2.83, "Voronoi_volume_A3": 15.6, "Bader_charge_e": 0.16}, "top_over_its_two_ends_eV": {"r²SCAN": [0.5, 0.5]}, "top_over_the_lowest_form_eV": {"r²SCAN": 1.04}}, {"hop": 3, "between_forms": ["B", "C"], "atoms_that_move_A": [["N", 2.28]], "N_at_the_top": {"height_A": 0.06, "neighbours_A": {"Ta": [2.1, 2.17, 2.19]}, "next_atom_beyond_those_A": 2.53, "Voronoi_volume_A3": 12.6, "Bader_charge_e": -1.56}, "top_over_its_two_ends_eV": {"r²SCAN": [1.89, 1.6]}, "top_over_the_lowest_form_eV": {"r²SCAN": 1.99}}, {"hop": 4, "between_forms": ["J", "I"], "atoms_that_move_A": [["Ta", 1.82], ["Ta", 1.31], ["Ta", 0.91]], "Ta_at_the_top": {"height_A": 1.91, "neighbours_A": {"N": [1.94, 2.21, 2.22]}, "next_atom_beyond_those_A": 2.51, "Voronoi_volume_A3": 12.0, "Bader_charge_e": 1.31}, "top_over_its_two_ends_eV": {"r²SCAN": [0.79, 2.38]}, "top_over_the_lowest_form_eV": {"r²SCAN": 3.79}}, {"hop": 5, "between_forms": ["K", "J"], "atoms_that_move_A": [["Ta", 1.25], ["Ta", 1.22], ["Ta", 1.08], ["Ta", 0.97], ["Ta", 0.83]], "Ta_at_the_top": {"height_A": 1.12, "neighbours_A": {"N": [1.95, 2.06, 2.07]}, "next_atom_beyond_those_A": 2.49, "Voronoi_volume_A3": 12.8, "Bader_charge_e": 1.17}, "top_over_its_two_ends_eV": {"r²SCAN": [0.11, 2.2]}, "top_over_the_lowest_form_eV": {"r²SCAN": 5.21}}, {"hop": 6, "between_forms": ["K", "I"], "atoms_that_move_A": [["Ta", 2.21], ["Ta", 1.13], ["Ta", 0.85]], "Ta_at_the_top": {"height_A": 1.21, "neighbours_A": {"N": [1.89, 1.89, 2.0, 2.06]}, "next_atom_beyond_those_A": 2.47, "Voronoi_volume_A3": 9.9, "Bader_charge_e": 1.83}, "top_over_its_two_ends_eV": {"r²SCAN": [0.71, 4.39]}, "top_over_the_lowest_form_eV": {"r²SCAN": 5.81}}], "lowest_route_along_[0001]": {"hops_in_a_repeat": 5, "repeat_A": {"[0001]": 2.88, "[5-720]": 0.0}, "highest_hop": 3, "migration_barrier_eV": {"r²SCAN": 1.99, "PBEsol": 1.65, "RPBE": 1.82}}, "lowest_route_along_[5-720]": {"hops_in_a_repeat": 3, "repeat_A": {"[0001]": 2.88, "[5-720]": 10.59}, "highest_hop": 6, "migration_barrier_eV": {"r²SCAN": 5.81, "PBEsol": 5.7, "RPBE": 5.23}}}], "result": {"in the perfect crystal": {"migration_barrier_eV": {"r²SCAN": 0.29, "PBEsol": 0.21, "RPBE": 0.29}}, "along [0001]": {"migration_barrier_eV": {"r²SCAN": 1.99, "PBEsol": 1.65, "RPBE": 1.82}}, "along [5-720]": {"migration_barrier_eV": {"r²SCAN": 5.81, "PBEsol": 5.7, "RPBE": 5.23}}, "segregation_energy_eV_negative_if_bound": {"r²SCAN": -8.01, "PBEsol": -7.73, "RPBE": -7.22}, "easiest_top_over_the_lowest_state_in_the_perfect_crystal_eV": {"r²SCAN": -6.03, "PBEsol": -6.08, "RPBE": -5.4}, "easiest_direction_less_the_perfect_crystal_eV": {"r²SCAN": 1.7, "PBEsol": 1.44, "RPBE": 1.53}, "agreement": "The methods agree on the sign. In r²SCAN, PBEsol and RPBE the migration barrier is higher along the boundary. They span 0.26 eV, or 15% of the largest.", "with_the_segregation_energy_counted": {"about": "That difference plus the segregation energy is the change in the activation energy of the flux that this defect carries, while it's dilute and in equilibrium with the perfect crystal. A strongly bound one soon fills its sites, and then gains less. Another defect may carry more.", "easiest_direction_less_the_perfect_crystal_eV": {"r²SCAN": -6.32, "PBEsol": -6.29, "RPBE": -5.69}, "agreement": "The methods agree on the sign. In r²SCAN, PBEsol and RPBE that flux has a lower activation energy along the boundary. They span 0.63 eV, or 10% of the largest."}, "log10_rates": {"about": "The common logarithm of (kT/h) exp(−E/kT), per second, with that migration barrier as E. The prefactor is assumed, and entropies and correlation are left out, so it may be off by a few powers of ten. It's for a defect that is already there.", "at_100_C": {"easiest direction": {"r²SCAN": -14.0, "PBEsol": -9.4, "RPBE": -11.7, "spread": 4.6}, "perfect crystal": {"r²SCAN": 9.0, "PBEsol": 10.1, "RPBE": 9.0, "spread": 1.1}}, "at_400_C": {"easiest direction": {"r²SCAN": -1.8, "PBEsol": 0.8, "RPBE": -0.5, "spread": 2.6}, "perfect crystal": {"r²SCAN": 11.0, "PBEsol": 11.6, "RPBE": 11.0, "spread": 0.6}}}}, "structures": {"of": "the Ta interstitial, at the boundary, relaxed in r²SCAN", "cell_A": [[8.6542, 0.0, 0.0], [0.0, 10.5877, 0.0], [0.0, 0.0, 25.9979]], "boundary_at_z_A": 13.0, "symbols": "N N N N N N N N N N N N N N N Ta Ta Ta Ta Ta Ta Ta Ta Ta Ta Ta Ta Ta Ta Ta Ta Ta Ta N N N N N N N N N N N N N N N N N N N N N N N N N N N N N N N N N N N N N N N N N N N N N N N N N N N N N N N N N N N N N N N N N N N N N N N N N N N N N N N N N N N N N N N N N N N N N Ta Ta Ta Ta Ta Ta Ta Ta Ta Ta Ta Ta Ta Ta Ta Ta Ta Ta Ta Ta Ta Ta Ta Ta Ta Ta Ta Ta Ta Ta Ta Ta Ta Ta Ta Ta Ta Ta Ta Ta Ta Ta Ta Ta Ta Ta Ta Ta Ta Ta Ta Ta Ta Ta Ta Ta Ta Ta Ta Ta Ta Ta Ta Ta Ta Ta Ta Ta Ta Ta Ta Ta Ta Ta Ta Ta Ta Ta Ta Ta Ta Ta Ta Ta Ta Ta Ta Ta Ta Ta Ta", "lowest_form_A": [[0.72, 4.06, 0.29], [0.72, 6.65, 0.44], [0.72, 0.65, 1.41], [2.16, 7.12, 24.24], [0.72, 9.45, 25.33], [3.61, 4.06, 0.29], [3.61, 6.65, 0.44], [3.61, 0.65, 1.41], [5.05, 7.12, 24.24], [3.61, 9.45, 25.33], [6.49, 4.06, 0.29], [6.49, 6.65, 0.44], [6.49, 0.65, 1.41], [7.93, 7.12, 24.24], [6.49, 9.45, 25.33], [2.16, 8.17, 0.4], [2.16, 5.35, 1.26], [0.72, 2.62, 1.75], [0.72, 2.69, 24.22], [0.72, 5.56, 24.72], [2.16, 0.36, 25.87], [5.05, 8.17, 0.4], [5.05, 5.35, 1.26], [3.61, 2.62, 1.75], [3.61, 2.69, 24.22], [3.61, 5.56, 24.72], [5.05, 0.36, 25.87], [7.93, 8.17, 0.4], [7.93, 5.35, 1.26], [6.49, 2.62, 1.75], [6.49, 2.69, 24.22], [6.49, 5.56, 24.72], [7.93, 0.36, 25.87], [0.72, 8.63, 2.13], [0.72, 5.76, 2.92], [0.72, 2.99, 3.74], [0.72, 0.1, 4.24], [0.72, 7.83, 4.94], [0.72, 4.97, 5.67], [0.72, 2.11, 6.37], [0.71, 9.89, 7.0], [0.71, 7.02, 7.71], [0.72, 4.15, 8.47], [0.7, 1.33, 9.24], [0.8, 9.16, 9.64], [0.77, 6.19, 10.52], [0.73, 3.42, 11.2], [2.16, 1.1, 12.34], [2.16, 6.55, 13.71], [2.16, 3.94, 13.42], [2.16, 10.0, 14.48], [2.16, 1.98, 15.2], [2.16, 4.79, 16.03], [2.16, 7.59, 16.95], [2.16, 10.5, 17.35], [2.16, 2.76, 18.05], [2.16, 5.6, 18.8], [2.16, 8.48, 19.51], [2.16, 0.73, 20.16], [2.16, 3.56, 20.85], [2.16, 6.41, 21.57], [2.16, 9.25, 22.34], [2.16, 1.57, 22.92], [2.16, 4.3, 23.67], [3.61, 8.63, 2.13], [3.61, 5.76, 2.92], [3.61, 2.99, 3.74], [3.61, 0.1, 4.24], [3.61, 7.83, 4.94], [3.61, 4.97, 5.67], [3.61, 2.11, 6.37], [3.62, 9.89, 7.0], [3.61, 7.02, 7.71], [3.61, 4.15, 8.47], [3.63, 1.33, 9.24], [3.53, 9.16, 9.64], [3.56, 6.19, 10.52], [3.6, 3.42, 11.2], [5.05, 1.09, 12.34], [5.03, 8.95, 11.98], [5.06, 3.98, 13.42], [5.06, 9.97, 14.52], [5.05, 1.99, 15.19], [5.07, 4.82, 15.98], [5.04, 7.6, 16.95], [5.05, 10.51, 17.36], [5.05, 2.76, 18.04], [5.05, 5.6, 18.79], [5.05, 8.48, 19.51], [5.05, 0.73, 20.16], [5.05, 3.56, 20.85], [5.05, 6.41, 21.57], [5.05, 9.25, 22.34], [5.05, 1.57, 22.92], [5.05, 4.3, 23.67], [6.49, 8.63, 2.14], [6.49, 5.76, 2.92], [6.49, 2.99, 3.74], [6.49, 0.1, 4.25], [6.49, 7.83, 4.95], [6.49, 4.97, 5.67], [6.49, 2.1, 6.38], [6.49, 9.87, 7.04], [6.49, 7.01, 7.73], [6.49, 4.12, 8.47], [6.49, 1.29, 9.28], [6.49, 9.13, 9.66], [6.49, 5.94, 10.41], [6.49, 3.36, 11.22], [7.93, 1.09, 12.34], [7.95, 8.95, 11.98], [7.93, 3.98, 13.42], [7.92, 9.97, 14.52], [7.93, 1.99, 15.19], [7.92, 4.82, 15.98], [7.94, 7.6, 16.95], [7.93, 10.51, 17.36], [7.93, 2.76, 18.04], [7.93, 5.6, 18.79], [7.93, 8.48, 19.51], [7.93, 0.73, 20.16], [7.93, 3.56, 20.85], [7.93, 6.41, 21.57], [7.93, 9.25, 22.34], [7.93, 1.57, 22.92], [7.93, 4.3, 23.67], [2.16, 10.25, 2.61], [2.16, 7.41, 3.32], [2.16, 4.54, 4.04], [2.16, 1.74, 4.7], [2.16, 9.47, 5.39], [2.16, 6.6, 6.1], [2.16, 3.74, 6.84], [2.16, 0.93, 7.53], [2.16, 8.68, 8.09], [2.16, 5.8, 8.89], [2.16, 2.96, 9.69], [2.16, 0.07, 10.34], [2.16, 7.97, 10.7], [2.16, 4.98, 11.62], [0.73, 10.17, 12.93], [0.72, 2.4, 13.4], [0.48, 7.27, 12.6], [2.16, 8.06, 15.03], [0.72, 0.37, 15.69], [0.72, 3.16, 16.4], [0.72, 6.04, 17.17], [0.72, 8.87, 17.85], [0.72, 1.14, 18.52], [0.72, 3.98, 19.22], [0.72, 6.83, 19.96], [0.72, 9.69, 20.66], [0.72, 1.95, 21.31], [0.72, 4.76, 22.01], [0.72, 7.62, 22.78], [0.72, 10.57, 23.44], [5.05, 10.25, 2.62], [5.05, 7.42, 3.32], [5.05, 4.54, 4.05], [5.05, 1.74, 4.71], [5.05, 9.46, 5.41], [5.05, 6.6, 6.11], [5.05, 3.73, 6.86], [5.05, 0.9, 7.56], [5.04, 8.64, 8.2], [5.04, 5.79, 8.89], [5.05, 2.93, 9.72], [5.03, -0.08, 10.39], [3.85, 7.27, 12.6], [5.06, 4.98, 11.62], [3.6, 10.17, 12.93], [3.61, 2.4, 13.4], [3.62, 5.17, 14.38], [5.08, 8.04, 15.03], [3.61, 0.37, 15.69], [3.61, 3.16, 16.4], [3.6, 6.04, 17.17], [3.6, 8.87, 17.85], [3.61, 1.14, 18.52], [3.61, 3.98, 19.22], [3.61, 6.83, 19.96], [3.61, 9.69, 20.66], [3.61, 1.95, 21.31], [3.61, 4.76, 22.01], [3.61, 7.62, 22.78], [3.61, 10.57, 23.44], [7.93, 10.25, 2.62], [7.93, 7.42, 3.32], [7.93, 4.54, 4.05], [7.93, 1.74, 4.71], [7.93, 9.46, 5.41], [7.93, 6.6, 6.11], [7.93, 3.73, 6.86], [7.93, 0.9, 7.56], [7.94, 8.64, 8.2], [7.94, 5.79, 8.89], [7.93, 2.93, 9.71], [7.95, -0.08, 10.39], [6.49, 7.77, 11.16], [7.92, 4.98, 11.62], [6.49, 10.18, 12.97], [6.49, 2.43, 13.4], [6.49, 5.31, 14.29], [7.9, 8.04, 15.03], [6.49, 0.38, 15.7], [6.49, 3.19, 16.39], [6.49, 6.04, 17.16], [6.49, 8.87, 17.86], [6.49, 1.14, 18.52], [6.49, 3.98, 19.22], [6.49, 6.84, 19.96], [6.49, 9.69, 20.66], [6.49, 1.95, 21.31], [6.49, 4.76, 22.01], [6.49, 7.62, 22.78], [6.49, 10.57, 23.44], [0.71, 5.17, 14.38]], "top_of_the_easiest_route_A": [[0.72, 4.06, 0.29], [0.72, 6.65, 0.44], [0.72, 0.65, 1.41], [2.16, 7.12, 24.24], [0.72, 9.45, 25.33], [3.61, 4.06, 0.29], [3.61, 6.65, 0.44], [3.61, 0.65, 1.41], [5.05, 7.12, 24.24], [3.61, 9.45, 25.33], [6.49, 4.06, 0.29], [6.49, 6.65, 0.44], [6.49, 0.65, 1.41], [7.93, 7.12, 24.24], [6.49, 9.45, 25.33], [2.16, 8.17, 0.4], [2.16, 5.35, 1.26], [0.72, 2.62, 1.75], [0.72, 2.69, 24.22], [0.72, 5.56, 24.72], [2.16, 0.36, 25.87], [5.05, 8.17, 0.4], [5.05, 5.35, 1.26], [3.61, 2.62, 1.75], [3.61, 2.69, 24.22], [3.61, 5.56, 24.72], [5.05, 0.36, 25.87], [7.93, 8.17, 0.4], [7.93, 5.35, 1.26], [6.49, 2.62, 1.75], [6.49, 2.69, 24.22], [6.49, 5.56, 24.72], [7.93, 0.36, 25.87], [0.72, 8.64, 2.14], [0.73, 5.78, 2.92], [0.73, 3.02, 3.74], [0.73, 0.13, 4.25], [0.73, 7.87, 4.96], [0.73, 5.02, 5.69], [0.73, 2.16, 6.39], [0.74, 9.93, 7.04], [0.74, 7.07, 7.74], [0.74, 4.22, 8.49], [0.73, 1.41, 9.26], [0.76, 9.13, 9.76], [0.76, 6.34, 10.6], [0.72, 3.5, 11.22], [2.16, 1.1, 12.34], [2.84, 7.39, 12.94], [2.16, 3.93, 13.42], [2.15, 9.94, 14.44], [2.16, 1.92, 15.18], [2.15, 4.76, 16.0], [2.15, 7.54, 16.91], [2.15, 10.45, 17.32], [2.15, 2.7, 18.04], [2.15, 5.55, 18.78], [2.15, 8.44, 19.48], [2.15, 0.69, 20.15], [2.16, 3.53, 20.84], [2.16, 6.38, 21.56], [2.16, 9.23, 22.33], [2.16, 1.56, 22.92], [2.16, 4.3, 23.67], [3.61, 8.64, 2.14], [3.61, 5.78, 2.93], [3.61, 3.02, 3.74], [3.61, 0.13, 4.25], [3.62, 7.87, 4.96], [3.62, 5.02, 5.69], [3.62, 2.16, 6.39], [3.63, 9.93, 7.05], [3.63, 7.07, 7.74], [3.63, 4.22, 8.49], [3.62, 1.4, 9.26], [3.67, 9.14, 9.76], [3.66, 6.28, 10.55], [3.63, 3.49, 11.2], [5.03, 1.08, 12.37], [5.15, 6.47, 13.4], [5.03, 3.9, 13.43], [5.04, 9.88, 14.43], [5.02, 1.91, 15.18], [5.01, 4.77, 15.98], [5.03, 7.55, 16.85], [5.03, 10.44, 17.32], [5.03, 2.71, 18.04], [5.03, 5.56, 18.77], [5.04, 8.44, 19.48], [5.04, 0.69, 20.14], [5.04, 3.53, 20.84], [5.04, 6.38, 21.56], [5.04, 9.23, 22.33], [5.04, 1.56, 22.92], [5.05, 4.3, 23.67], [6.5, 8.64, 2.14], [6.5, 5.78, 2.93], [6.5, 3.02, 3.74], [6.5, 0.13, 4.25], [6.5, 7.87, 4.96], [6.5, 5.02, 5.69], [6.5, 2.16, 6.39], [6.5, 9.93, 7.05], [6.51, 7.07, 7.75], [6.51, 4.22, 8.49], [6.49, 1.41, 9.26], [6.47, 9.15, 9.77], [6.52, 6.33, 10.61], [6.49, 3.5, 11.21], [7.91, 1.1, 12.35], [7.83, 6.39, 13.69], [7.92, 3.87, 13.43], [7.9, 9.93, 14.45], [7.91, 1.9, 15.2], [7.9, 4.73, 16.05], [7.92, 7.53, 16.93], [7.92, 10.45, 17.33], [7.91, 2.7, 18.05], [7.92, 5.55, 18.78], [7.92, 8.44, 19.48], [7.92, 0.69, 20.15], [7.92, 3.53, 20.84], [7.92, 6.38, 21.56], [7.93, 9.23, 22.33], [7.93, 1.56, 22.92], [7.93, 4.3, 23.67], [2.17, 10.26, 2.62], [2.17, 7.44, 3.32], [2.17, 4.57, 4.05], [2.17, 1.78, 4.72], [2.17, 9.5, 5.42], [2.18, 6.64, 6.12], [2.18, 3.79, 6.86], [2.18, 0.97, 7.56], [2.19, 8.7, 8.16], [2.19, 5.87, 8.91], [2.18, 3.02, 9.71], [2.17, 0.1, 10.39], [0.76, 7.16, 12.86], [2.2, 5.03, 11.67], [0.69, 10.15, 12.89], [0.71, 2.34, 13.41], [0.71, 5.03, 14.43], [2.22, 8.0, 14.95], [0.7, 0.29, 15.66], [0.7, 3.09, 16.41], [0.7, 5.98, 17.17], [0.71, 8.81, 17.82], [0.71, 1.08, 18.5], [0.71, 3.93, 19.22], [0.71, 6.8, 19.95], [0.71, 9.65, 20.65], [0.71, 1.92, 21.3], [0.72, 4.74, 22.0], [0.72, 7.6, 22.77], [0.72, 10.56, 23.43], [5.05, 10.26, 2.62], [5.06, 7.44, 3.33], [5.06, 4.57, 4.05], [5.06, 1.78, 4.72], [5.06, 9.5, 5.42], [5.06, 6.64, 6.13], [5.06, 3.8, 6.86], [5.06, 0.97, 7.57], [5.07, 8.7, 8.2], [5.08, 5.87, 8.94], [5.06, 3.03, 9.72], [5.06, 0.08, 10.39], [5.1, 7.96, 11.13], [5.06, 5.06, 11.74], [3.58, 10.14, 12.88], [3.59, 2.38, 13.43], [3.59, 5.26, 14.26], [5.06, 7.92, 14.84], [3.59, 0.3, 15.66], [3.59, 3.13, 16.38], [3.59, 5.99, 17.13], [3.59, 8.81, 17.81], [3.59, 1.08, 18.5], [3.59, 3.94, 19.21], [3.6, 6.8, 19.94], [3.6, 9.65, 20.64], [3.6, 1.92, 21.3], [3.6, 4.74, 22.0], [3.6, 7.6, 22.76], [3.6, 10.56, 23.43], [7.94, 10.26, 2.62], [7.94, 7.44, 3.33], [7.94, 4.57, 4.05], [7.94, 1.78, 4.72], [7.94, 9.5, 5.42], [7.95, 6.64, 6.12], [7.95, 3.8, 6.86], [7.94, 0.97, 7.56], [7.95, 8.71, 8.17], [7.95, 5.86, 8.93], [7.94, 3.03, 9.71], [7.94, 0.12, 10.39], [7.94, 8.01, 10.88], [7.95, 5.04, 11.73], [6.47, 10.13, 12.88], [6.47, 2.35, 13.44], [6.46, 5.12, 14.36], [7.87, 8.0, 15.0], [6.47, 0.29, 15.67], [6.47, 3.1, 16.4], [6.47, 5.98, 17.15], [6.47, 8.81, 17.81], [6.47, 1.08, 18.5], [6.48, 3.93, 19.21], [6.48, 6.8, 19.94], [6.48, 9.65, 20.64], [6.48, 1.92, 21.3], [6.48, 4.74, 22.0], [6.49, 7.6, 22.77], [6.49, 10.56, 23.43], [2.29, 7.99, 10.93]]}, "notes_on_the_results": {"doubts": ["For the Ta interstitial, at the boundary: in this narrow cell it can travel through its periodic image, by a closed row of displaced atoms or by leaving a part of itself behind, which is no lone defect's route. Such forms, and the hops whose proposed paths do so, were set aside, though one such form lies 0.49 eV lower in r²SCAN, at the relaxations' settings. "]}, "run_times": ["search for forms and paths on the learned potential PET-MAD, 2 runs (217 atoms): 3,355 to 12,578 s each on 16 vCPUs (AMD EPYC).", "r²SCAN relaxations of forms, paths and saddles in the DFT code, 23 runs (217 atoms): 25 to 212 s each on one H100.", "force constants on the learned potential PET-MAD, from which DFT's optimiser starts, 17 runs (217 atoms): 66 to 331 s each on 8 vCPUs (AMD EPYC, AMD EPYC 9755, Intel Xeon).", "search for forms and paths on the learned potential PET-MAD, 27 runs (129 to 217 atoms): 8 to 4,626 s each on 8 vCPUs (AMD EPYC, AMD EPYC 9755, Intel Xeon).", "r²SCAN single point, with a search for lower electronic states, in the DFT code, 29 runs (129 to 433 atoms): 39 to 234 s each on one H100.", "PBEsol stresses of the perfect crystal, for its lattice, in the DFT code (2 atoms): 7 s on 16 vCPUs (AMD EPYC).", "PBEsol single point, with a search for lower electronic states, in the DFT code, 5 runs (129 to 217 atoms): 26 to 49 s each on one H100.", "RPBE stresses of the perfect crystal, for its lattice, in the DFT code (2 atoms): 10 s on 16 vCPUs (AMD EPYC).", "RPBE single point, with a search for lower electronic states, in the DFT code, 5 runs (129 to 217 atoms): 26 to 58 s each on one H100.", "r²SCAN single point, with a search for lower electronic states, in the DFT code, in which at least one calculation stopped for want of memory: 155 s on 16 vCPUs (Intel Xeon).", "r²SCAN single point, with a search for lower electronic states, in the DFT code (216 atoms): 1,063 s on 32 vCPUs (AMD EPYC).", "PBEsol single point, with a search for lower electronic states, in the DFT code, 2 runs (128 to 216 atoms): 308 to 1,572 s each on 16 vCPUs (AMD EPYC).", "RPBE single point, with a search for lower electronic states, in the DFT code, 2 runs (128 to 216 atoms): 261 to 1,078 s each on 16 vCPUs (AMD EPYC, Intel Xeon).", "r²SCAN relaxations of forms, paths and saddles in the DFT code, 14 runs (129 atoms): 922 to 8,210 s each on 8 vCPUs (AMD EPYC, AMD EPYC 9755).", "r²SCAN single point, with a search for lower electronic states, in the DFT code (128 atoms): 491 s on 16 vCPUs (AMD EPYC).", "r²SCAN relaxation (129 atoms): 434 s on 8 vCPUs (AMD EPYC 9755).", "r²SCAN relaxation (433 atoms): 50 s on one H100."]}